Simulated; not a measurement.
{"formula": "ZrTiCu2", "space_group": "P4/mmm", "property": "magnetic ground state among collinear orders", "method": {"name": "r²SCAN", "program": "dft", "known_error": "On metals with no moment on V to Ni or in an f shell in our tests, it told rightly whether a magnet has a net moment or is an antiferromagnet in 4 of 7, gave moments to 7 of 18 that have no magnetic order, and made weak magnets' moments several times too large. Its competing phases and elements may have used any of our builds. Put on one zero, their energies agreed within 0.13 meV per atom in nine of ten, but about one magnetic run in fifty ended in another state."}, "notes": ["The moments are spins alone, and a site's is that within a sphere whose radius is about 0.4 of its atom's shortest bond.", "The polarisation is averaged over about 0.1 eV.", "r²SCAN can give a metal moments that are too large, or that the real one lacks, and can choose the wrong order."], "caution": "Some of these results are doubtful; see the notes after them.", "values": {"magnetic_order": "ferromagnetic", "kind_of_order_is_decided_in_this_method": true, "net_moment_μB_per_formula_unit": 1.7, "magnetisation_T": 0.31, "site_moments_μB": {"Zr": 0.5, "Ti": 0.52, "Cu": 0.09}, "spin_polarisation_at_fermi_level_percent": 7, "list_of_orders": [{"order": "parallel spins", "energy_meV_per_magnetic_atom": 0}, {"order": "spins opposed in none of the Zr–Zr pairs at 3.13 Å, half of the Ti–Zr pairs at 3.22 Å and all of the Ti–Ti pairs at 6.44 Å (0.3 μB on Ti)", "energy_meV_per_magnetic_atom": 14.0}, {"order": "spins opposed in 1/4 of the Zr–Zr pairs at 3.13 Å, none of the Ti–Zr pairs at 3.22 Å and none of the Ti–Ti pairs at 6.44 Å", "energy_meV_per_magnetic_atom": 14.9}]}, "structure": {"cell": {"a": 3.132, "c": 6.447}, "sites": [["Zr", "1a", 0, 0, 0], ["Ti", "1b", 0, 0, 0.5], ["Cu", "2h", 0.5, 0.5, 0.2851]], "relaxed_in": "r²SCAN", "starting_structure": "a calculated one from the Alexandria database"}, "ground_state": {"method": "r²SCAN", "program": "dft", "energy_above_hull_meV_per_atom": 56}, "notes_on_the_results": {"notes": ["By their coarse meshes of k-points, the list's energies can be several meV off.", "This is the lowest state found from 13 collinear starts. The list's distances and energies, per Zr or Ti atom, are from rougher runs with fewer k-points, on the structure relaxed from parallel spins. With the two compared states relaxed and with the full k-points, the best other state lies 14.0 meV per Zr or Ti atom higher. The list leaves out further states, from +38 up."]}}